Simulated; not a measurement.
{"formula": "Y8CO4N3", "space_group": "R-3m", "property": "relaxed structure and formation energy", "method": {"name": "r²SCAN", "program": "dft", "known_error": "On compounds other than oxides and halides in our tests, it missed measured formation enthalpies by 0.06 eV per atom and volumes by 1.6% on average. Its competing phases and elements may have used one too. Put on one zero, their energies agreed within 0.13 meV per atom in nine of ten, but about one magnetic run in fifty ended in another state."}, "notes": ["A learned potential took the relaxation's first steps, and DFT finished it. No distortion of lower symmetry was looked for, except any that an order of spins or orbitals brings, so the crystal may be unstable against one.", "The hull is built from a list of measured and predicted phases of these elements, in the same method. Most of those were relaxed by a learned potential and then loosely by DFT, which in a few left the potential's cell as it was.", "In our tests the cohesive energies of 22 transition metals missed by 0.4 eV per atom on average, and a compound carries its elements' errors in proportion.", "The states at the Fermi level are averaged over about 0.1 eV.", "A label such as Y1 counts that element's sites, in the structure's order.", "The formation energy is relative to hcp Y (ferromagnetic in r²SCAN, unlike the real metal; the moments lower that metal by about 40 meV per Y atom), graphite, O₂ molecules and N₂ molecules.", "Our list of phases has no other structure of this formula, so none was compared."], "values": {"formation_energy_eV_per_atom": -2.451, "energy_above_hull_meV_per_atom": 11, "cohesive_energy_eV_per_atom": 6.59, "band_gap_eV": 0.0, "states_at_fermi_level_per_eV_per_atom": 0.23, "unenhanced_sommerfeld_coefficient_mJ_per_K2_per_mol_of_atoms": 0.54, "density_g_per_cm3": 5.96, "volume_Å3_per_atom": 14.45, "magnetic_order": "none", "dimensions_of_bonding": 3, "is_polar": false, "nearest_neighbours_Å": {"Y–C": 2.41, "Y–N": 2.41, "Y–O": 2.46}, "neighbours": {"Y1": "3 N at 2.41 Å and 3 O at 2.47 Å [YN₃O₃ octahedron]", "Y2": "1 C at 2.41 Å, 2 N at 2.41 Å and 3 O at 2.46 Å [YCN₂O₃ octahedron]", "C": "6 Y at 2.41 Å", "O1": "6 Y at 2.46 Å", "O2": "6 Y (4 at 2.46 and 2 at 2.47 Å)", "N": "6 Y at 2.41 Å"}, "shortest_distances_of_other_pairs_Å": {"Y–Y": 3.36}, "lowest_mixture_of_other_formulas": [{"formula": "Y6CO2N3", "space_group": "C2/m", "share_of_atoms": 0.75, "formation_energy_eV_per_atom": -2.206, "structure_is_from": "Alexandria"}, {"formula": "Y2O3", "space_group": "Ia-3", "share_of_atoms": 0.208, "formation_energy_eV_per_atom": -3.871, "structure_is_from": "the Materials Project"}, {"formula": "Y", "share_of_atoms": 0.042}], "energy_above_that_mixture_meV_per_atom": 11}, "structure": {"cell": {"a": 6.893, "c": 16.854}, "sites": [["Y", "6c", 0, 0, 0.2532], ["Y", "18h", 0.1665, 0.8335, 0.0807], ["C", "3a", 0, 0, 0], ["O", "3b", 0, 0, 0.5], ["O", "9d", 0.5, 0, 0.5], ["N", "9e", 0.5, 0, 0]], "relaxed_in": "r²SCAN", "before_relaxation": {"source": "a guess, made by putting other elements into another crystal's structure, and relaxing or resizing it with learned potentials", "space_group": "R-3m", "cell": {"a": 6.895, "c": 16.901}, "sites": [["Y", "6c", 0, 0, 0.254], ["Y", "18h", 0.1664, 0.8336, 0.0801], ["C", "3a", 0, 0, 0], ["O", "3b", 0, 0, 0.5], ["O", "9d", 0.5, 0, 0.5], ["N", "9e", 0.5, 0, 0]]}}, "notes_on_the_results": {"notes": ["Through its 3 O and 3 N, Y1 shares edges with 12 Y, and corners with 6 Y (Y–N/O–Y 180°). Through its 1 C, 3 O and 2 N, Y2 shares edges with 12 Y, and corners with 6 Y (Y–C/N/O–Y 180°).", "The relaxed crystal is itself among the listed phases, one built by analogy with a form of Ce₈CO₄N₃.", "No lower state came from starting with parallel spins."]}, "run_times": {"relaxation_and_ground_state": ["The learned potential PET-MAD, first guess at the structure, which DFT may not use (16 atoms): 12 s on 4 vCPUs (Intel Xeon).", "r²SCAN single point, 4 runs (16 atoms): from 7 s (5×5×5 k-mesh, light settings) to 15 s (5×5×5 k-mesh, spin-polarised, light settings) on 4 vCPUs (AMD EPYC), summing to 47 s.", "r²SCAN single point (16 atoms, 1,024 k-points): 16 s on 16 vCPUs (AMD EPYC).", "r²SCAN relaxation (16 atoms, 6×6×6 k-mesh, 5 steps): 12 s on 16 vCPUs (AMD EPYC).", "r²SCAN single point with band energies (16 atoms, 6×6×6 k-mesh, bands at 111 k-points): 11 s on 16 vCPUs (AMD EPYC).", "Together these used 14 vCPU-minutes."]}}